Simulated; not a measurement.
{"formula": "Sr4Pd4O11", "space_group": "Pm", "property": "elastic stiffness", "method": {"name": "r²SCAN, from the stresses under strains of about 1% with the atoms relaxed, at 0 K", "program": "dft", "known_error": "In our tests of r²SCAN on semiconductors and insulators without moments, the bulk modulus was typically 6% from the measured one (167 crystals), and the shear modulus 4%, mostly too high (57). The strained cells have tetrahedra with Blöchl's correction."}, "notes": ["The constants are the independent ones, in Voigt's notation, with x along a and y in the plane of a and b.", "The first three moduli are a polycrystal's, as Hill's means of Reuss's and Voigt's bounds, and they give the sound speeds and the Debye temperature. The hydrostatic bulk modulus is a single crystal's, in the limit of zero pressure. The minimum conductivity is Cahill's estimate of what vibrations alone would carry in the same solid fully disordered, at high temperature, and isn't the crystal's.", "An elastically stable crystal can still have unstable vibrations."], "caution": "The crystal's structure or ground state is in some doubt; see the notes after the results.", "values": {"bulk_modulus_GPa": 135, "shear_modulus_GPa": 53.4, "young_modulus_GPa": 141, "poisson_ratio": 0.33, "elastically_stable": true, "elastic_constants_GPa": {"C11": 214, "C12": 91.3, "C13": 126, "C22": 192, "C23": 83.1, "C33": 216, "C44": 47.1, "C55": 83.9, "C66": 39.9, "C15": -1.8, "C25": -7.6, "C35": 9.0, "C46": -3.4}, "density_g_per_cm3": 6.38, "hydrostatic_bulk_modulus_GPa": 134, "bulk_modulus_bounds_GPa": [134, 136], "shear_modulus_bounds_GPa": [51.1, 55.6], "universal_anisotropy_index": 0.46, "bulk_over_shear_modulus": 2.53, "young_moduli_along_x_y_z_GPa": [129, 146, 134], "linear_compressibilities_along_x_y_z_per_TPa": [1.95, 3.33, 2.21], "longitudinal_sound_speed_km_per_s": 5.68, "transverse_sound_speed_km_per_s": 2.89, "mean_sound_speed_km_per_s": 3.24, "debye_temperature_K": 410, "minimum_lattice_thermal_conductivity_W_per_m_K": 1.2}, "structure": {"cell": {"a": 5.531, "b": 7.998, "c": 5.599, "beta": 90.17}, "sites": [["Sr", "1a", 0, 0, 0], ["Sr", "1a", 0.4767, 0, 0.5019], ["Sr", "1b", -0.0009, 0.5, 0.9161], ["Sr", "1b", 0.5148, 0.5, 0.408], ["Pd", "2c", 0.4968, 0.2526, 0.9567], ["Pd", "2c", 0.9938, 0.2527, 0.4589], ["O", "1a", 0.5376, 0, 0.9615], ["O", "1a", 0.9166, 0, 0.4513], ["O", "1b", 0.0797, 0.5, 0.4671], ["O", "2c", 0.1934, 0.2228, 0.7591], ["O", "2c", 0.2945, 0.2249, 0.2581], ["O", "2c", 0.7022, 0.301, 0.6733], ["O", "2c", 0.7871, 0.2984, 0.1639]], "relaxed_in": "r²SCAN", "starting_structure": "a calculated one from the Open Quantum Materials Database"}, "ground_state": {"method": "r²SCAN", "program": "dft", "energy_above_hull_meV_per_atom": 93, "magnetic_order": "none"}, "notes_on_the_results": {"notes": ["The remaining notes are on the crystal's structure and ground state.", "In r²SCAN, a gap as narrow as this crystal's is often half the real one, or less."]}, "run_times": {"this_property": ["r²SCAN relaxation in a fixed cell for the elastic constants, 9 runs (19 atoms, 1,152 k-points): from 64 s (5 steps) to 3.6 min (7 steps) on 16 vCPUs, summing to 17 min.", "r²SCAN single point for the elastic constants (19 atoms, 1,152 k-points): 35 s on 16 vCPUs (AMD EPYC).", "Together these used 4.6 vCPU-hours."]}}